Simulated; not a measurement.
{"material": "AlN with Mg on 25% of the cation sites and Ta on 12.5% of the cation sites, as a (0001) film at -2% biaxial strain", "series": ["AlN with 2n Mg on cation sites and n Ta on cation sites, in a cell of 48 formula units, as a film at -2% strain: the number n changes", "AlN with 12 Mg on cation sites and 6 Ta on cation sites, in a cell of 48 formula units, as a film: the strain changes"], "method": "Plane-wave PAW DFT in our DFT code, with static nuclei, in a neutral periodic cell of 48 formula units, Al30Mg12Ta6N48. Structures were searched with the learned potential PET-MAD, which also proposed the steps, and relaxed on r²SCAN+rVV10's forces at the k-point (¼, ¼, ¼). Values in r²SCAN, PBEsol and LDA are each relaxed again in that functional, on its own lattice, and HSE06's are single points on the r²SCAN+rVV10 structures. Energies, gaps and charges are taken on four k-points that include Γ, after a search for lower electronic states, which also tries spin in the main method, and in the others if the gap is narrow. A gap is between the last filled and the first empty level there, a defect's included. The smooth cutoff is centred at 570 eV, or 510 eV in HSE06. The film is a bulk cell with no surfaces, whose plane is held at this strain from the same composition's stress-free wurtzite phase (positive is tensile). Its height is free. The cations are in one fixed quasi-random arrangement. Coordinations are Hoppe's effective ones, with their weighted bond lengths. The layered structure is the wurtzite's own cell, relaxed with each column's mean buckling held at zero, so it needn't be a minimum. Two cells' levels are lined up by the mean electrostatic potential at their N atoms. There is no vibrational, surface or interface energy.", "known_errors": ["The checks against measurements give mean differences, for r²SCAN+rVV10 unless another method is named. Our marks were set beforehand. A value's is in brackets, and changes between compositions or stresses have to be within 50% of their size, with 80% going the right way.", "The lattice constant a, against AlScN and GaScN films: 0.8% off on 13 values (mark 1%); the changes are 31% off; 9 of 9 go the right way. This met our marks.", "The ratio c/a, against AlScN, AlBN, GaScN and ZnMgO films: 0.9% off on 20 values (mark 1.5%); the changes are 33% off; 12 of 12 go the right way. This met our marks.", "The HSE06 gap, against AlScN, AlBN, AlYN and ZnMgO films: 12% off on 13 values (mark 10%); the changes are 39% off; 7 of 8 go the right way. This missed our marks.", "The dopant's share past which rock salt is lower than wurtzite, against where it first appears in films: 33% off on 4 values (mark 25%). This missed our marks. It's 49% against 35 to 40% in AlScN, 37% against 58% in ZnMgO, and 19% against 30% in AlCrN.", "Other dopants weren't checked, nor the effects of vacancies or strain.", "VASP's r²SCAN+rVV10 differs by 1% on 7 energies (of 339 meV per formula unit on average).", "In undoped crystals, on 33 energies (of 350 meV per formula unit on average), the differences from the RPA are 3% for r²SCAN+rVV10, 5% for r²SCAN, 9% for PBEsol, 6% for LDA and 4% for HSE06.", "A doped cell's stress-free phases are searched twice, the second time harder. So a lower form may remain.", "Another quasi-random arrangement of the dopants changed 36 energies between phases by 5% on average, and 27 meV per formula unit at most."], "energy_over_the_wurtzite_phase_meV_per_formula_unit": {"layered hexagonal (held flat)": {"r²SCAN+rVV10": 373.3, "r²SCAN": 379.6, "PBEsol": 339.5, "LDA": 339.2, "HSE06": 373.6, "methods_agree_on_the_sign": "yes"}}, "lowest_of_these": {"r²SCAN+rVV10": "wurtzite", "r²SCAN": "wurtzite", "PBEsol": "wurtzite", "LDA": "wurtzite", "HSE06": "wurtzite"}, "changes": {"from": "AlN with Mg on 25% of the cation sites and Ta on 12.5% of the cation sites, as a (0001) film at 0% biaxial strain", "the layered hexagonal (held flat) phase's energy over the wurtzite phase's, in meV per formula unit": {"r²SCAN+rVV10": 147.5, "r²SCAN": 144.6, "PBEsol": 143.7, "LDA": 149.4, "HSE06": 144.8, "methods_agree_on_the_sign": "yes"}, "the wurtzite phase's gap, in eV": {"r²SCAN+rVV10": -0.1, "r²SCAN": -0.11, "PBEsol": -0.1, "LDA": -0.09, "HSE06": -0.1, "methods_agree_on_the_sign": "yes"}, "the wurtzite phase's last filled and first empty levels, in eV": {"HSE06": [0.09, -0.02]}}, "phases": {"wurtzite": {"search": "PET-MAD relaxed 17 starts, of which 17 kept this phase, and r²SCAN+rVV10 refined 1.", "r²SCAN+rVV10": {"a_A": 3.153, "c_A": 5.14, "c_over_a": 1.63, "mean_u": 0.3788, "least_and_most_buckling_of_a_column_A": [0.46, 0.75], "volume_per_cation_site_A3": 22.13, "by_element": {"Al": {"coordination": 3.9, "bond_A": 1.882, "bader_charge_e": 2.5}, "Ta": {"coordination": 3.9, "bond_A": 1.937, "bader_charge_e": 2.5}, "Mg": {"coordination": 3.9, "bond_A": 2.024, "bader_charge_e": 1.69}, "N": {"coordination": 3.8, "bond_A": 1.917, "bader_charge_e": -2.29}}, "mean_stress_in_the_plane_GPa": -7.2}, "r²SCAN": {"a_A": 3.157, "c_A": 5.151}, "PBEsol": {"a_A": 3.162, "c_A": 5.149}, "LDA": {"a_A": 3.137, "c_A": 5.101}, "gap_eV": {"r²SCAN+rVV10": 1.81, "r²SCAN": 1.81, "PBEsol": 1.52, "LDA": 1.5, "HSE06": 2.65}}, "layered hexagonal (held flat)": {"r²SCAN+rVV10": {"a_A": 3.153, "c_A": 4.581, "c_over_a": 1.453, "mean_u": 0.5, "least_and_most_buckling_of_a_column_A": [0.0, 0.0], "volume_per_cation_site_A3": 19.72, "by_element": {"Al": {"coordination": 3.4, "bond_A": 1.81, "bader_charge_e": 2.52}, "Ta": {"coordination": 3.9, "bond_A": 1.923, "bader_charge_e": 2.51}, "Mg": {"coordination": 3.5, "bond_A": 1.929, "bader_charge_e": 1.69}, "N": {"coordination": 3.5, "bond_A": 1.848, "bader_charge_e": -2.31}}, "mean_stress_in_the_plane_GPa": -40.0}, "r²SCAN": {"a_A": 3.157, "c_A": 4.604}, "PBEsol": {"a_A": 3.162, "c_A": 4.567}, "LDA": {"a_A": 3.137, "c_A": 4.513}, "gap_eV": {"r²SCAN+rVV10": 0.96, "r²SCAN": 0.99, "PBEsol": 0.68, "LDA": 0.62, "HSE06": 1.62}, "last_filled_and_first_empty_levels'_shifts_from_the_wurtzite_phase_eV": {"HSE06": [0.33, -0.7]}}}, "r²SCAN+rVV10_structure_of_the_wurtzite_phase": {"cell_A": [[9.46, 0.0, 0.0], [0.0, 10.923, 0.0], [0.0, 0.0, 10.28]], "fractional_positions": {"Al": "0.9969 0.0020 0.9867; 0.1665 0.2505 0.9917; 0.9916 0.0024 0.5051; 0.1652 0.2561 0.4998; 0.9918 0.1675 0.7533; 0.1564 0.4202 0.7570; 0.9967 0.6630 0.2503; 0.1681 0.9242 0.2486; 0.9955 0.4898 0.5039; 0.9862 0.6619 0.7491; 0.1586 0.9256 0.7591; 0.3384 0.1666 0.2585; 0.5057 0.4085 0.2539; 0.5052 0.2508 0.4910; 0.3361 0.4894 0.9984; 0.5110 0.7517 0.9895; 0.5045 0.9282 0.2594; 0.5059 0.9166 0.7566; 0.8262 0.2503 0.9864; 0.6637 0.1621 0.2541; 0.6665 0.0001 0.5004; 0.8285 0.2519 0.5048; 0.6716 0.1627 0.7506; 0.8305 0.4167 0.7504; 0.6658 0.4963 0.9916; 0.8292 0.9201 0.2554; 0.6736 0.4928 0.5047; 0.8297 0.7540 0.5037; 0.6729 0.6625 0.7572; 0.8318 0.9187 0.7522", "Ta": "0.9989 0.1663 0.2443; 0.1634 0.7520 0.4905; 0.3328 0.1661 0.7430; 0.3327 0.6658 0.2367; 0.3259 0.6696 0.7672; 0.6743 0.6653 0.2445", "Mg": "0.1621 0.4166 0.2531; 0.9984 0.5005 0.9982; 0.1547 0.7581 0.0006; 0.3371 0.9988 0.0028; 0.5062 0.2507 0.0028; 0.3390 0.0030 0.4929; 0.5078 0.4164 0.7562; 0.3357 0.4886 0.5017; 0.5103 0.7502 0.5054; 0.6697 0.0004 0.9980; 0.8369 0.4161 0.2511; 0.8436 0.7520 0.9876", "N": "0.9983 0.9960 0.1874; 0.1714 0.2374 0.1801; 0.9981 0.1656 0.4379; 0.1546 0.4133 0.4491; 0.9989 0.0047 0.6862; 0.1572 0.2525 0.6883; 0.9996 0.1711 0.9393; 0.1766 0.4098 0.9372; 0.9999 0.5121 0.1936; 0.1600 0.7564 0.2079; 0.9934 0.6654 0.4436; 0.1496 0.9183 0.4347; 0.9968 0.4993 0.6883; 0.1604 0.7590 0.6814; 0.0091 0.6640 0.9184; 0.1588 0.9274 0.9351; 0.3343 0.0010 0.2089; 0.5014 0.2457 0.2054; 0.3296 0.1816 0.4426; 0.5160 0.4141 0.4367; 0.3323 0.9924 0.6968; 0.5054 0.2404 0.6786; 0.3269 0.1720 0.9255; 0.5002 0.4245 0.9499; 0.3450 0.4982 0.1893; 0.5034 0.7589 0.1863; 0.3322 0.6680 0.4261; 0.5132 0.9173 0.4370; 0.3197 0.5095 0.7024; 0.4985 0.7439 0.7046; 0.3404 0.6624 0.9576; 0.5011 0.9059 0.9331; 0.6693 0.9998 0.2015; 0.8293 0.2387 0.1800; 0.6721 0.1650 0.4407; 0.8336 0.4115 0.4501; 0.6665 0.9975 0.6860; 0.8338 0.2489 0.6877; 0.6731 0.1694 0.9265; 0.8228 0.4112 0.9328; 0.6588 0.5017 0.1840; 0.8408 0.7565 0.1990; 0.6812 0.6577 0.4320; 0.8353 0.9169 0.4417; 0.6773 0.5077 0.6850; 0.8285 0.7531 0.6856; 0.6644 0.6606 0.9409; 0.8435 0.9237 0.9283"}}, "run_times": ["one phase's search with PET-MAD, and its r²SCAN+rVV10 relaxations in our DFT code, 2 runs (96 atoms): 169 to 267 s each on 8 vCPUs (AMD EPYC).", "one phase's r²SCAN+rVV10 relaxations in our DFT code as a clamped film, with starts and steps from PET-MAD (96 atoms): 109 s on 8 vCPUs (Intel Xeon).", "one route's r²SCAN+rVV10 relaxations and elastic bands in our DFT code, with starts and steps from PET-MAD (96 atoms): 1,942 s on 8 vCPUs (Intel Xeon).", "r²SCAN+rVV10 single points in our DFT code, with a search for lower electronic states and Bader charges (96 atoms): 1,611 s on 8 vCPUs (Intel Xeon).", "the phases, bands and saddle relaxed again in r²SCAN, in our DFT code, with steps from PET-MAD (96 atoms): 1,662 s on 8 vCPUs (Intel Xeon).", "r²SCAN single points in our DFT code, with a search for lower electronic states (96 atoms): 197 s on 8 vCPUs (AMD EPYC 9755).", "the phases, bands and saddle relaxed again in PBEsol, in our DFT code, with steps from PET-MAD (96 atoms): 359 s on 8 vCPUs (AMD EPYC).", "PBEsol single points in our DFT code, with a search for lower electronic states (96 atoms): 184 s on 8 vCPUs (AMD EPYC).", "the phases, bands and saddle relaxed again in LDA, in our DFT code, with steps from PET-MAD (96 atoms): 532 s on 8 vCPUs (AMD EPYC).", "LDA single points in our DFT code, with a search for lower electronic states (96 atoms): 359 s on 8 vCPUs (AMD EPYC).", "HSE06 single points in our DFT code, with a search for lower electronic states (96 atoms): 58 s on one H100."]}